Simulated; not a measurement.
{"formula": "ZnInAsSe", "space_group": "R3m", "property": "Seebeck coefficient against doping and temperature", "of": {"carriers": "electrons"}, "method": {"name": "Boltzmann equation at a constant relaxation time, on HSE06's bands with spin–orbit coupling, as our own script fitted them to its levels and r²SCAN's", "program": "The DFT code and BoltzTraP2 26.3.1", "known_error": "In our tests on 16 doped crystals with gaps under 1 eV in r²SCAN, it missed 66 measured coefficients by 20 μV/K in the median, and nine in ten by under 70."}, "notes": ["BoltzTraP2 interpolated the bands from 157 k-points that symmetry leaves distinct, and misses further points near the edges by about 2 meV.", "Each mass is that of one parabolic band with as many electrons and the same conductivity or Seebeck coefficient.", "The values without an axis are for grains of all orientations side by side.", "While one sign of carrier conducts, the coefficient depends on how the relaxation time changes with energy, and not on its length. The second set of values has scattering in proportion to the density of states, which in doped crystals missed measurements by more, nearly always falling short, and sometimes had the wrong sign.", "The highest power factor is sought among the dopings of 10¹⁷ to 10²¹ per cm³ that give the coefficient the carriers' own sign, and leave the Fermi level within 0.5 eV of the gap.", "Doping only moves the Fermi level in the static crystal's bands, which is crude at 10²¹ per cm³. Phonon drag and polarons are left out, and whether the crystal can be so doped or so heated isn't calculated."], "caution": "Some of these results are doubtful; see the notes after them.", "values": {"net_doping_per_cm3": [1e+18, 1e+19, 1e+20, 1e+21], "seebeck_coefficient_microvolt_per_K": {"300 K": [-185, -59, null, null], "600 K": [-274, -112, null, null], "900 K": [-332, -157, null, null]}, "seebeck_coefficient_with_scattering_by_density_of_states_microvolt_per_K": {"300 K": [-135, -26, null, null], "600 K": [-214, -60, null, null], "900 K": [-265, -93, null, null]}, "seebeck_coefficient_by_axis_microvolt_per_K": {"a": {"300 K": [-185, -58, null, null], "600 K": [-273, -111, null, null], "900 K": [-330, -156, null, null]}, "c": {"300 K": [-187, -60, null, null], "600 K": [-277, -115, null, null], "900 K": [-335, -159, null, null]}}, "conductivity_over_relaxation_time_1e18_per_ohm_m_s": {"300 K": [0.3, 2.5, null, null], "600 K": [0.27, 2.4, null, null], "900 K": [0.25, 2.2, null, null]}, "conductivity_over_relaxation_time_by_axis_1e18_per_ohm_m_s": {"a": {"300 K": [0.32, 2.6, null, null], "600 K": [0.28, 2.5, null, null], "900 K": [0.26, 2.3, null, null]}, "c": {"300 K": [0.28, 2.3, null, null], "600 K": [0.25, 2.2, null, null], "900 K": [0.23, 2.1, null, null]}}, "undoped_seebeck_coefficient_microvolt_per_K": {"600 K": -473, "900 K": -337}, "undoped_seebeck_coefficient_with_scattering_by_density_of_states_microvolt_per_K": {"600 K": -753, "900 K": -509}, "undoped_seebeck_coefficient_by_axis_microvolt_per_K": {"a": {"600 K": -370, "900 K": -264}, "c": {"600 K": -772, "900 K": -539}}, "undoped_conductivity_over_relaxation_time_1e18_per_ohm_m_s": {"600 K": 0.00039, "900 K": 0.014}, "undoped_conductivity_over_relaxation_time_by_axis_1e18_per_ohm_m_s": {"a": {"600 K": 0.00043, "900 K": 0.015}, "c": {"600 K": 0.0003, "900 K": 0.011}}, "undoped_carriers_of_each_sign_per_cm3": {"600 K": 1100000000000000.0, "900 K": 4.5e+16}, "fermi_level_above_the_conduction_band_bottom_eV": {"300 K": [0.03, 0.17, null, null], "600 K": [-0.03, 0.16, null, null], "900 K": [-0.1, 0.13, null, null]}, "conductivity_mass_in_electron_masses": {"300 K": [0.093, 0.11, null, null], "600 K": [0.1, 0.12, null, null], "900 K": [0.11, 0.13, null, null]}, "seebeck_mass_in_electron_masses": {"300 K": [0.084, 0.093, null, null], "600 K": [0.089, 0.096, null, null], "900 K": [0.095, 0.1, null, null]}, "highest_power_factor_over_relaxation_time_1e10_W_per_m_K2_s": {"300 K": 1.1, "600 K": 3.0, "900 K": 5.5}, "doping_at_that_power_factor_per_cm3": {"300 K": 2e+18, "600 K": 7e+18, "900 K": 1e+19}, "seebeck_coefficient_at_that_power_factor_microvolt_per_K": {"300 K": -135, "600 K": -134, "900 K": -134}, "gap_of_these_bands_eV": 0.9}, "structure": {"cell": {"a": 4.174, "c": 20.265}, "sites": [["Zn", "3a", 0, 0, 0], ["In", "3a", 0, 0, 0.4972], ["As", "3a", 0, 0, 0.1194], ["Se", "3a", 0, 0, 0.6281]], "relaxed_in": "r²SCAN+rVV10", "starting_structure": "a calculated one from the Alexandria database"}, "ground_state": {"method": "r²SCAN+rVV10", "program": "dft", "energy_above_hull_meV_per_atom": 49, "magnetic_order": "none"}, "notes_on_the_results": {"notes": ["The bands are r²SCAN's, corrected by a fit to HSE06's own levels at 58 k-points. Near the edges the fit misses a point that is left out of it by about 1 meV, on average.", "The bands have a gap of 0.90 eV, against a gap of 0.54 eV in r²SCAN with spin–orbit coupling.", "Within 0.3 eV of their bottom, the conduction bands have minima at Γ (one valley).", "The undoped values hang on the gap, and the coefficient above all on the assumption that electrons and holes have the same relaxation time. At 600 and 900 K they hold only for a perfect crystal, since a real one's defects can outnumber so few carriers. At 300 K the gap is too wide for the sums to give them.", "A null Seebeck coefficient at one doping is where the Fermi level would lie over 0.5 eV beyond the gap, which wasn't calculated.", "The remaining notes are on the crystal's structure and ground state.", "At its size, the gap in r²SCAN+rVV10 is typically 20 to 40% too narrow, by our tests, and can be under half the real one."]}, "run_times": {"this_property": ["r²SCAN single point, 2 runs (4 atoms): 3 s (108 k-points) and 7 s (392 k-points) on 4 vCPUs.", "r²SCAN single point with band energies, 4 runs (4 atoms, 256 k-points): from 4 s (bands at 12 k-points) to 13 s (bands at 19 k-points) on 4 vCPUs, summing to 38 s.", "r²SCAN+SOC single point with band energies, 7 runs (4 atoms, 196 k-points): from 12 s (bands at 4 k-points) to 29 s (bands at 56 k-points) on 4 vCPUs (AMD EPYC), summing to 2.1 min.", "Gaussian-process model of a hybrid's correction to the bands, 3 runs: 1 to 2 s each on 4 vCPUs (AMD EPYC), summing to 4 s.", "HSE06+SOC single point with band energies, 2 runs (4 atoms, 64 k-points, light settings): 73 s (bands at 20 k-points) and 82 s (bands at 28 k-points) on 16 vCPUs (AMD EPYC).", "BoltzTraP2, band interpolation and Boltzmann transport (4 atoms, 8 bands, 157 irreducible k-points): 15 s on 4 vCPUs (AMD EPYC).", "BoltzTraP2, band interpolation and search for valleys (4 atoms, 8 bands, 157 irreducible k-points): 17 s on 4 vCPUs (AMD EPYC).", "Together these used 56 vCPU-minutes."]}}